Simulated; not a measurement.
{"series": "Wet etching by HF, with 4 further water molecules: Si–SiH₃, with OH or SiH₃ on the centre", "what_changes": "the number of SiH₃ groups on the centre", "about": "These values are gathered from the members' own records, and the series may have further members that aren't given here. A pair of members is compared in the methods that have both. The methods disagree on it if two put it in opposite orders, each by more than any stated margin, and it's otherwise too close to tell if one is within that margin. Signs are counted likewise. A percentage is null where the mean size is within the margin. Agreement between methods doesn't show that they're right.", "quantities": [{"quantity": "the free-energy barrier at 25 °C, in kJ/mol, as the largest rise from the separate reactants, their complex or an intermediate", "methods_and_checks": ["Each cluster is a free molecule, whose name gives the bond that breaks after a dash, or as atoms 1 and 2 of its SMILES, and one step's rate isn't a film's etch rate. The functionals' values are def2-TZVPD single points by PySCF 2.15.1, in SMD water unless another continuum is named, on B3LYP-D4's structures, which a learned potential proposed, and with B3LYP-D4's vibrations. Any CCSD(T) is Psi4 1.11's DLPNO, with MP2's correction to the basis limit and ωB97M-V's solvation. The separate reactants are the cluster alone, and the etchant with its waters, each at 1 mol/L but for water, which is pure. Every method's barrier is along the path whose top is the lowest found by ωB97M-V, though it may start from a minimum beside that path, and every method's highest free energy is on that same path, which needn't be the lowest by the other methods. These calculations missed their check against measurements. ωB97M-V's barriers are 13 kJ/mol (17%) off on average for molecules in water, and order 49 of 53 clearly different pairs rightly, but its differences are about as far off as the measured ones are large. Against films' etch rates it's 27 kJ/mol (30%) off for Si, Ge and their compounds, and 44 (54%) too low for metals' oxides. It orders only 24 of 35 clear pairs of films rightly, and wrongly makes nitride faster than silica in dilute HF, and Ge slower than Si in H₂O₂."], "members": [{"member": "Si(OH)₃–SiH₃", "note": "Associative.", "ωB97M-V": 66.0, "PBE0-D3(BJ)": 67.4, "r²SCAN-D4": 63.6, "LC-ωPBE-D3(BJ)": 86.3, "CCSD(T)": 76.7, "ωB97M-V in C-PCM": 73.4}, {"member": "Si(SiH₃)(OH)₂–SiH₃", "note": "Associative.", "ωB97M-V": 68.2, "PBE0-D3(BJ)": 72.6, "r²SCAN-D4": 66.5, "LC-ωPBE-D3(BJ)": 90.0, "CCSD(T)": 80.8, "ωB97M-V in C-PCM": 78.9}, {"member": "Si(SiH₃)₂(OH)–SiH₃", "note": "Associative.", "ωB97M-V": 90.2, "PBE0-D3(BJ)": 94.5, "r²SCAN-D4": 90.7, "LC-ωPBE-D3(BJ)": 109.8, "ωB97M-V in C-PCM": 103.9}], "agreement": {"margin": 4.0, "all methods": {"on_each_member's_sign": {"agree": 3, "disagree": 0}, "on_each_pair's_order": {"agree": 2, "disagree": 0, "too_close_to_tell": 1}}, "PBE0-D3(BJ) against ωB97M-V": {"on_each_member's_sign": {"agree": 3, "disagree": 0}, "on_each_pair's_order": {"agree": 2, "disagree": 0, "too_close_to_tell": 1}, "mean_difference": 3.37, "mean_absolute_difference_as_percent_of_the_mean_size": 4.5, "mean_absolute_difference_in_changes_between_members_as_percent_of_their_mean_size": 12.4}, "r²SCAN-D4 against ωB97M-V": {"on_each_member's_sign": {"agree": 3, "disagree": 0}, "on_each_pair's_order": {"agree": 2, "disagree": 0, "too_close_to_tell": 1}, "mean_difference": -1.2, "mean_absolute_difference_as_percent_of_the_mean_size": 2.0, "mean_absolute_difference_in_changes_between_members_as_percent_of_their_mean_size": 12.0}, "LC-ωPBE-D3(BJ) against ωB97M-V": {"on_each_member's_sign": {"agree": 3, "disagree": 0}, "on_each_pair's_order": {"agree": 2, "disagree": 0, "too_close_to_tell": 1}, "mean_difference": 20.6, "mean_absolute_difference_as_percent_of_the_mean_size": 27.5, "mean_absolute_difference_in_changes_between_members_as_percent_of_their_mean_size": 9.1}, "ωB97M-V in C-PCM against ωB97M-V": {"on_each_member's_sign": {"agree": 3, "disagree": 0}, "on_each_pair's_order": {"agree": 2, "disagree": 0, "too_close_to_tell": 1}, "mean_difference": 10.6, "mean_absolute_difference_as_percent_of_the_mean_size": 14.2, "mean_absolute_difference_in_changes_between_members_as_percent_of_their_mean_size": 26.0}, "CCSD(T) against ωB97M-V": {"on_each_member's_sign": {"agree": 2, "disagree": 0}, "on_each_pair's_order": {"agree": 0, "disagree": 0, "too_close_to_tell": 1}, "mean_difference": 11.6, "mean_absolute_difference_as_percent_of_the_mean_size": 17.4, "mean_absolute_difference_in_changes_between_members_as_percent_of_their_mean_size": null}}}, {"quantity": "the path's highest free energy above the separate reactants at 25 °C, in kJ/mol", "methods_and_checks": ["Each cluster is a free molecule, whose name gives the bond that breaks after a dash, or as atoms 1 and 2 of its SMILES, and one step's rate isn't a film's etch rate. The functionals' values are def2-TZVPD single points by PySCF 2.15.1, in SMD water unless another continuum is named, on B3LYP-D4's structures, which a learned potential proposed, and with B3LYP-D4's vibrations. Any CCSD(T) is Psi4 1.11's DLPNO, with MP2's correction to the basis limit and ωB97M-V's solvation. The separate reactants are the cluster alone, and the etchant with its waters, each at 1 mol/L but for water, which is pure. Every method's barrier is along the path whose top is the lowest found by ωB97M-V, though it may start from a minimum beside that path, and every method's highest free energy is on that same path, which needn't be the lowest by the other methods. These calculations missed their check against measurements. ωB97M-V's barriers are 13 kJ/mol (17%) off on average for molecules in water, and order 49 of 53 clearly different pairs rightly, but its differences are about as far off as the measured ones are large. Against films' etch rates it's 27 kJ/mol (30%) off for Si, Ge and their compounds, and 44 (54%) too low for metals' oxides. It orders only 24 of 35 clear pairs of films rightly, and wrongly makes nitride faster than silica in dilute HF, and Ge slower than Si in H₂O₂."], "members": [{"member": "Si(OH)₃–SiH₃", "ωB97M-V": 66.0, "PBE0-D3(BJ)": 67.4, "r²SCAN-D4": 63.6, "LC-ωPBE-D3(BJ)": 86.3, "CCSD(T)": 76.7, "ωB97M-V in C-PCM": 73.4}, {"member": "Si(SiH₃)(OH)₂–SiH₃", "ωB97M-V": 68.2, "PBE0-D3(BJ)": 72.6, "r²SCAN-D4": 66.5, "LC-ωPBE-D3(BJ)": 90.0, "CCSD(T)": 80.8, "ωB97M-V in C-PCM": 78.9}, {"member": "Si(SiH₃)₂(OH)–SiH₃", "ωB97M-V": 90.2, "PBE0-D3(BJ)": 94.5, "r²SCAN-D4": 90.7, "LC-ωPBE-D3(BJ)": 109.8, "ωB97M-V in C-PCM": 103.9}], "agreement": {"margin": 4.0, "all methods": {"on_each_member's_sign": {"agree": 3, "disagree": 0}, "on_each_pair's_order": {"agree": 2, "disagree": 0, "too_close_to_tell": 1}}, "PBE0-D3(BJ) against ωB97M-V": {"on_each_member's_sign": {"agree": 3, "disagree": 0}, "on_each_pair's_order": {"agree": 2, "disagree": 0, "too_close_to_tell": 1}, "mean_difference": 3.37, "mean_absolute_difference_as_percent_of_the_mean_size": 4.5, "mean_absolute_difference_in_changes_between_members_as_percent_of_their_mean_size": 12.4}, "r²SCAN-D4 against ωB97M-V": {"on_each_member's_sign": {"agree": 3, "disagree": 0}, "on_each_pair's_order": {"agree": 2, "disagree": 0, "too_close_to_tell": 1}, "mean_difference": -1.2, "mean_absolute_difference_as_percent_of_the_mean_size": 2.0, "mean_absolute_difference_in_changes_between_members_as_percent_of_their_mean_size": 12.0}, "LC-ωPBE-D3(BJ) against ωB97M-V": {"on_each_member's_sign": {"agree": 3, "disagree": 0}, "on_each_pair's_order": {"agree": 2, "disagree": 0, "too_close_to_tell": 1}, "mean_difference": 20.6, "mean_absolute_difference_as_percent_of_the_mean_size": 27.5, "mean_absolute_difference_in_changes_between_members_as_percent_of_their_mean_size": 9.1}, "ωB97M-V in C-PCM against ωB97M-V": {"on_each_member's_sign": {"agree": 3, "disagree": 0}, "on_each_pair's_order": {"agree": 2, "disagree": 0, "too_close_to_tell": 1}, "mean_difference": 10.6, "mean_absolute_difference_as_percent_of_the_mean_size": 14.2, "mean_absolute_difference_in_changes_between_members_as_percent_of_their_mean_size": 26.0}, "CCSD(T) against ωB97M-V": {"on_each_member's_sign": {"agree": 2, "disagree": 0}, "on_each_pair's_order": {"agree": 0, "disagree": 0, "too_close_to_tell": 1}, "mean_difference": 11.6, "mean_absolute_difference_as_percent_of_the_mean_size": 17.4, "mean_absolute_difference_in_changes_between_members_as_percent_of_their_mean_size": null}}}, {"quantity": "the free energy of the whole reaction with the neutral reagent, between separate molecules with no explicit water at 25 °C, in kJ/mol", "methods_and_checks": ["Each cluster is a free molecule, whose name gives the bond that breaks after a dash, or as atoms 1 and 2 of its SMILES, and one step's rate isn't a film's etch rate. The functionals' values are def2-TZVPD single points by PySCF 2.15.1, in SMD water unless another continuum is named, on B3LYP-D4's structures, which a learned potential proposed, and with B3LYP-D4's vibrations. Any CCSD(T) is Psi4 1.11's DLPNO, with MP2's correction to the basis limit and ωB97M-V's solvation. The separate reactants are the cluster alone, and the etchant with its waters, each at 1 mol/L but for water, which is pure.", "Against eight measured equilibria, ωB97M-V's net reactions are 28 kJ/mol (109%) too favourable for the four in which HF replaces a borate's OH, and 6 (47%) off on average for the rest.", "Against the NBS tables (Wagman et al., J. Phys. Chem. Ref. Data 11, Suppl. 2, 1982), ωB97M-V in SMD hydrates a lone HF 14 kJ/mol (43%) too weakly, and a water 4 kJ/mol (16%) too strongly, which by itself makes the side with HF too high."], "members": [{"member": "Si(OH)₃–SiH₃", "ωB97M-V": -163.8, "PBE0-D3(BJ)": -142.8, "r²SCAN-D4": -160.7, "LC-ωPBE-D3(BJ)": -148.9, "CCSD(T)": -160.9, "ωB97M-V in C-PCM": -165.5}, {"member": "Si(SiH₃)(OH)₂–SiH₃", "ωB97M-V": -163.4, "PBE0-D3(BJ)": -140.1, "r²SCAN-D4": -158.7, "LC-ωPBE-D3(BJ)": -147.7, "CCSD(T)": -158.3, "ωB97M-V in C-PCM": -165.0}, {"member": "Si(SiH₃)₂(OH)–SiH₃", "ωB97M-V": -133.3, "PBE0-D3(BJ)": -108.3, "r²SCAN-D4": -126.1, "LC-ωPBE-D3(BJ)": -116.9, "CCSD(T)": -126.3, "ωB97M-V in C-PCM": -134.7}], "agreement": {"margin": 4.0, "all methods": {"on_each_member's_sign": {"agree": 3, "disagree": 0}, "on_each_pair's_order": {"agree": 2, "disagree": 0, "too_close_to_tell": 1}}, "PBE0-D3(BJ) against ωB97M-V": {"on_each_member's_sign": {"agree": 3, "disagree": 0}, "on_each_pair's_order": {"agree": 2, "disagree": 0, "too_close_to_tell": 1}, "mean_difference": 23.1, "mean_absolute_difference_as_percent_of_the_mean_size": 15.0, "mean_absolute_difference_in_changes_between_members_as_percent_of_their_mean_size": 13.1}, "r²SCAN-D4 against ωB97M-V": {"on_each_member's_sign": {"agree": 3, "disagree": 0}, "on_each_pair's_order": {"agree": 2, "disagree": 0, "too_close_to_tell": 1}, "mean_difference": 5.0, "mean_absolute_difference_as_percent_of_the_mean_size": 3.3, "mean_absolute_difference_in_changes_between_members_as_percent_of_their_mean_size": 13.4}, "LC-ωPBE-D3(BJ) against ωB97M-V": {"on_each_member's_sign": {"agree": 3, "disagree": 0}, "on_each_pair's_order": {"agree": 2, "disagree": 0, "too_close_to_tell": 1}, "mean_difference": 15.7, "mean_absolute_difference_as_percent_of_the_mean_size": 10.2, "mean_absolute_difference_in_changes_between_members_as_percent_of_their_mean_size": 4.9}, "CCSD(T) against ωB97M-V": {"on_each_member's_sign": {"agree": 3, "disagree": 0}, "on_each_pair's_order": {"agree": 2, "disagree": 0, "too_close_to_tell": 1}, "mean_difference": 5.0, "mean_absolute_difference_as_percent_of_the_mean_size": 3.3, "mean_absolute_difference_in_changes_between_members_as_percent_of_their_mean_size": 13.4}, "ωB97M-V in C-PCM against ωB97M-V": {"on_each_member's_sign": {"agree": 3, "disagree": 0}, "on_each_pair's_order": {"agree": 2, "disagree": 0, "too_close_to_tell": 1}, "mean_difference": -1.57, "mean_absolute_difference_as_percent_of_the_mean_size": 1.0, "mean_absolute_difference_in_changes_between_members_as_percent_of_their_mean_size": 1.0}}}]}